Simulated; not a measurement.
{"formula": "Hf3TiSb2", "space_group": "Immm", "property": "electric field gradients and quadrupole couplings", "method": {"name": "r²SCAN", "program": "dft", "known_error": "In our tests on 74 crystals, none a known magnet or with a U, 83 quadrupole couplings lay typically 10% from the measured ones, but small ones can be far off, and in four salts with nearly degenerate d orbitals Fe's Mössbauer splittings were mostly 1.6 to 3 times too large."}, "notes": ["The gradients are for atoms at rest. Vzz is the tensor's principal value of largest size. A coupling is the size of eQVzz/h, for the isotope's tabulated quadrupole moment Q (Stone, IAEA, INDC(NDS)-0833, 2021). A site's number counts its element's sites in the structure's order.", "Spin–orbit coupling is left out, which can move the gradients at and beside Hf and Sb. In our tests it moved some heavy elements' by next to nothing, and Bi's in Bi₂Se₃ by over half.", "The gradients are those of the magnetic state, whose order, uneven filling of the orbitals or slight distortion can give a site a gradient or an asymmetry that the structure's symmetry forbids. Where it makes a site's atoms differ, the largest is given. An NQR line leaves out the hyperfine field of that order, which would split it."], "caution": "Some of these results are doubtful; see the notes after them.", "values": {"sites": {"Hf1": {"Vzz_1e21_V_per_m2": -17.8, "asymmetry": 0.48, "isotope": "177Hf", "quadrupole_coupling_size_MHz": 1448, "highest_NQR_line_MHz": 303}, "Hf2": {"Vzz_1e21_V_per_m2": -20.8, "asymmetry": 0.06, "isotope": "177Hf", "quadrupole_coupling_size_MHz": 1694, "highest_NQR_line_MHz": 363}, "Ti": {"Vzz_1e21_V_per_m2": -4.53, "asymmetry": 0.06, "isotope": "49Ti", "quadrupole_coupling_size_MHz": 27.1, "highest_NQR_line_MHz": 5.8}, "Sb": {"Vzz_1e21_V_per_m2": 1.7, "asymmetry": 0.06, "Vzz_axis": "along b", "isotope": "121Sb", "quadrupole_coupling_size_MHz": 22.3, "highest_NQR_line_MHz": 6.68}}}, "structure": {"cell": {"a": 3.912, "b": 4.217, "c": 15.302}, "sites": [["Hf", "2a", 0, 0, 0], ["Hf", "4j", 0.5, 0, 0.1735], ["Ti", "2c", 0.5, 0.5, 0], ["Sb", "4j", 0.5, 0, 0.3628]], "relaxed_in": "r²SCAN", "starting_structure": "a calculated one from the Alexandria database"}, "ground_state": {"method": "r²SCAN", "program": "dft", "energy_above_hull_meV_per_atom": 4, "magnetic_order": "antiferromagnetic"}, "notes_on_the_results": {"notes": ["By Löwdin's projections, Sb's p orbital along the axis of Vzz holds 1.23 electrons, and the two across it 1.25 each on average. These counts move charge from anions to cations, so they compare only between sites with like neighbours, and to about 0.03 electron. In our tests an imbalance of under 0.2 electron followed the gradient poorly.", "At Hf1, Hf2 and Ti, a coarser mesh of k-points may change the gradient by up to a quarter, or by 0.04 × 10²¹ V/m² where it is small.", "The remaining notes are on the crystal's structure and ground state.", "Only some starts reach its moments, and DFT often gives such a metal moments that the real one lacks, so this one's may not be real."]}, "run_times": {"this_property": ["r²SCAN single point with electric field gradients, 2 runs (12 atoms, spin-polarised): 62 s (392 k-points) and 1.7 min (768 k-points) on 16 vCPUs (AMD EPYC).", "r²SCAN single point (12 atoms, 392 k-points, spin-polarised): 92 s on 16 vCPUs (AMD EPYC).", "Together these used 69 vCPU-minutes."]}}